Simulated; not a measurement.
{"formula": "TaNb2O6", "space_group": "P4_2/mnm", "property": "Raman spectrum", "method": {"name": "harmonic modes at Γ, from force constants by perturbation theory in r²SCAN", "program": "The DFT code, with our own scripts for the modes and their symmetries", "known_error": "In our tests on 8 metals, half of 23 measured Raman lines were met within 2.1%, but three were 13 to 15% off."}, "notes": ["Only a few kinds of bond are examined in naming a mode's motion, so it may also stretch others.", "The lines' areas aren't calculated.", "The k-points can move a metal's low modes far: in our tests a denser mesh raised one by half in one metal, and made a large imaginary one real in another.", "The values leave out spin–orbit coupling."], "caution": "Some of these results are doubtful; see the notes after them.", "structure": {"cell": {"a": 4.923, "c": 8.823}, "sites": [["Ta", "2a", 0, 0, 0], ["Nb", "4e", 0, 0, 0.3492], ["O", "4f", 0.2798, 0.2798, 0], ["O", "8j", 0.2983, 0.2983, 0.3363]], "relaxed_in": "r²SCAN", "starting_structure": "a calculated one from the Alexandria database"}, "values": {"lines_allowed_by_symmetry": 16, "strongest_line_cm-1": null, "strongest_line_percent_of_area": null, "strongest_line_efficiency_1e-9_per_cm_per_sr": null, "total_efficiency_1e-9_per_cm_per_sr": null, "lines": [{"frequency_cm-1": 119, "symmetry": "B1g", "kinetic_energy_and_motion": "O 100%"}, {"frequency_cm-1": 163, "symmetry": "Eg", "kinetic_energy_and_motion": "Nb 91%"}, {"frequency_cm-1": 223, "symmetry": "Eg", "kinetic_energy_and_motion": "Nb 87%"}, {"frequency_cm-1": 246, "symmetry": "B2g", "kinetic_energy_and_motion": "Nb 98%"}, {"frequency_cm-1": 272, "symmetry": "Eg", "kinetic_energy_and_motion": "O 98%"}, {"frequency_cm-1": 287, "symmetry": "A1g", "kinetic_energy_and_motion": "Nb 98%"}, {"frequency_cm-1": 359, "symmetry": "B1g", "kinetic_energy_and_motion": "O 100%"}, {"frequency_cm-1": 395, "symmetry": "Eg", "kinetic_energy_and_motion": "O 90%; stretches Nb–O"}, {"frequency_cm-1": 435, "symmetry": "B2g", "kinetic_energy_and_motion": "O 99%; stretches Nb–O"}, {"frequency_cm-1": 448, "symmetry": "Eg", "kinetic_energy_and_motion": "O 92%; stretches Nb–O"}, {"frequency_cm-1": 451, "symmetry": "A1g", "kinetic_energy_and_motion": "O 99%; stretches Nb–O"}, {"frequency_cm-1": 531, "symmetry": "Eg", "kinetic_energy_and_motion": "O 97%; stretches Ta–O and Nb–O"}, {"frequency_cm-1": 602, "symmetry": "A1g", "kinetic_energy_and_motion": "O 100%; stretches Ta–O and Nb–O"}, {"frequency_cm-1": 605, "symmetry": "B2g", "kinetic_energy_and_motion": "O 100%; stretches Nb–O and Ta–O"}, {"frequency_cm-1": 826, "symmetry": "A1g", "kinetic_energy_and_motion": "O 99%; stretches Nb–O and Ta–O"}, {"frequency_cm-1": 844, "symmetry": "B2g", "kinetic_energy_and_motion": "O 99%; stretches Nb–O and Ta–O"}], "optical_modes_by_where_symmetry_allows_them": {"Raman": "4A1g + 2B1g + 4B2g + 6Eg", "infrared": "4A2u + 8Eu", "neither Raman nor infrared": "A1u + 2A2g + 5B1u + B2u"}}, "ground_state": {"method": "r²SCAN", "program": "dft", "energy_above_hull_meV_per_atom": 37, "magnetic_order": "none"}, "notes_on_the_results": {"notes": ["In r²SCAN the crystal has no gap, so any laser would be in resonance.", "Its harmonic spectrum, by frozen waves, has a mode of 67i cm⁻¹ at X, so the crystal may distort at 0 K, and all of this is for the undistorted structure."]}, "run_times": {"this_property": ["r²SCAN DFPT Γ-point phonons with their ground state (18 atoms, 392 k-points): 16 min on 16 vCPUs (AMD EPYC)."]}}